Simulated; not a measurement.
{"formula": "SrCu2AlSe4", "space_group": "I-42m", "property": "electric field gradients and quadrupole couplings", "method": {"name": "r²SCAN", "program": "dft", "known_error": "In our tests on 74 crystals, 83 quadrupole couplings of various elements lay typically 10% from the measured ones, and within 25% four times in five, though small ones can be far off."}, "notes": ["The gradients are for atoms at rest. Vzz is the tensor's principal value of largest size. A coupling is the size of eQVzz/h, for the isotope's tabulated quadrupole moment Q (Stone, IAEA, INDC(NDS)-0833, 2021)."], "caution": "Some of these results are doubtful; see the notes after them.", "structure": {"cell": {"a": 6.708, "c": 8.083}, "sites": [["Sr", "2a", 0, 0, 0], ["Cu", "4d", 0, 0.5, 0.25], ["Al", "2b", 0, 0, 0.5], ["Se", "8i", 0.2043, 0.2043, 0.328]], "relaxed_in": "r²SCAN", "starting_structure": "a calculated one from the Alexandria database"}, "values": {"sites": {"Sr": {"Vzz_1e21_V_per_m2": 0.02}, "Cu": {"Vzz_1e21_V_per_m2": 1.61, "asymmetry": 0.0, "Vzz_axis": "along c", "isotope": "63Cu", "quadrupole_coupling_size_MHz": 8.55, "highest_NQR_line_MHz": 4.28}, "Al": {"Vzz_1e21_V_per_m2": -0.05, "asymmetry": 0.0, "isotope": "27Al", "quadrupole_coupling_size_MHz": 0.179, "highest_NQR_line_MHz": 0.054}, "Se": {"Vzz_1e21_V_per_m2": -17.9, "asymmetry": 0.56}}}, "ground_state": {"method": "r²SCAN", "program": "dft", "energy_above_hull_meV_per_atom": 69, "magnetic_order": "none"}, "notes_on_the_results": {"notes": ["By Löwdin's projections, Cu's d orbitals hold 9.73 electrons, and dxy + dx²−y² − (dxz + dyz)/2 − dz² is −0.15, with z along the axis of Vzz. These counts move charge from anions to cations, so they compare only between sites with like neighbours, and to about 0.03 electron. A positive imbalance makes Vzz more positive, but uneven p orbitals, which aren't counted, often outweigh it.", "At Sr, Al and Se, a coarser mesh of k-points may change the gradient by up to a quarter, or by 0.04 × 10²¹ V/m² where it is small.", "At Sr the asymmetry comes out as 0.00, and 87Sr's coupling and highest NQR line as 0.163 and 0.027 MHz. Only Vzz is given as a value, and it shows only that the gradient is near zero, since in a metal so small a one may be mostly the k-mesh's noise."]}, "run_times": {"this_property": ["r²SCAN single point with electric field gradients (8 atoms, 13×13×13 k-mesh): 19 s on 16 vCPUs (AMD EPYC).", "r²SCAN single point with electric field gradients (8 atoms, 10×10×10 k-mesh): 38 s on 4 vCPUs (AMD EPYC).", "r²SCAN single point (8 atoms, 8×8×8 k-mesh): 22 s on 4 vCPUs (AMD EPYC).", "Together these used 9.1 vCPU-minutes."]}}